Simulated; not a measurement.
{"formula": "PtAuBi6", "space_group": "R-3", "property": "Bader charges", "method": {"name": "r²SCAN+rVV10, with Bader's analysis of the density", "program": "our DFT code", "known_error": "In our tests on over 100 crystals, our DFT code's and VASP's mean charges of an element differed by 0.01 e in the median, and by about 0.3 e at most, in perchlorates, where our DFT code's match a calculation with all the electrons."}, "notes": ["A Bader charge is not an oxidation state: in a salt it's usually smaller, and in an alloy it also counts how the atoms share the space.", "Our own script averages the atoms' charges, and gives any maximum of the density on a bond between two like atoms of a non-metal or metalloid to those atoms.", "Electrons between the atoms, as in an electride, count as an atom's unless the density has a maximum there.", "The values leave out spin–orbit coupling."], "caution": "The crystal's structure or ground state is in some doubt; see the notes after the results.", "values": {"mean_charges_e": {"Pt": -0.94, "Au": -0.69, "Bi": 0.27}, "mean_basin_volumes_Å3": {"Pt": 24.3, "Au": 26.0, "Bi": 29.1}}, "structure": {"cell": {"a": 6.956, "c": 16.089}, "sites": [["Pt", "3a", 0, 0, 0], ["Au", "3b", 0, 0, 0.5], ["Bi", "18f", 0.0182, 0.2975, 0.752]], "relaxed_in": "r²SCAN+rVV10", "starting_structure": "a calculated one from the Alexandria database"}, "ground_state": {"method": "r²SCAN+rVV10", "program": "our DFT code", "energy_above_hull_meV_per_atom": 60, "magnetic_order": "none"}, "notes_on_the_results": {"notes": ["The remaining notes are on the crystal's structure and ground state.", "Spin–orbit coupling takes the ground state's density of states at the Fermi level from 0.44 to 0.63 per eV per atom. So large a change may come from a sharp peak, and is then unreliable."]}, "run_times": {"this_property": ["Our DFT code, r²SCAN+rVV10 single point with Bader charges (8 atoms, 432 k-points): 18 s on 16 vCPUs (Intel Xeon)."]}}